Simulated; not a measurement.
{"formula": "ScIr6Ga5", "space_group": "Cmmm", "property": "optical response and colour of a metal", "method": {"name": "r²SCAN", "program": "dft", "known_error": "In our tests on 21 metals, its reflectance near 633 nm missed the measured one by 4 percentage points in the median, but by 19 to 28 in copper, TiN and AuAl₂, and in an earlier test by 38 in VN."}, "notes": ["The spectrum is that of independent particles, without local fields or spin–orbit coupling. The free electrons' damping isn't calculated, but taken as 0.1 eV. The transitions between bands are smeared by 0.1 eV, and their lifetimes, which would smooth peaks and dips, are left out.", "A reflectance is a flat surface's at normal incidence, and the colour is that of its mirror reflection in daylight. They and ε are means over polarisations. The film is free-standing and has that mean ε, and the sunlight is AM1.5G. The sphere is far smaller than the wavelength, and a value for a range is a mean over photon energy. The dip is the lowest clear local minimum from 390 to 750 nm, and its place is only rough.", "The lowest plasmon is taken as the first energy at which ε₁ rises through zero with an ε₂ under 2, or under 5 if that zero is sharp. The strongest peak of energy loss can lie far higher. Over 8 eV ε₁ often grazes zero, so the plasmon can be many eV wide, and another zero could have counted. Its energy hasn't been tested against measurement."], "structure": {"cell": {"a": 4.309, "b": 12.909, "c": 6.133}, "sites": [["Sc", "2a", 0, 0, 0], ["Ir", "4l", 0, 0.5, 0.2627], ["Ir", "8n", 0, 0.1713, 0.2534], ["Ga", "2d", 0, 0, 0.5], ["Ga", "4i", 0, 0.3371, 0], ["Ga", "4j", 0, 0.3345, 0.5]], "relaxed_in": "r²SCAN", "starting_structure": "a calculated one from the Alexandria database"}, "values": {"unscreened_plasma_energy_of_free_electrons_eV": 3.69, "least_unscreened_plasma_energy_over_polarisations_eV": 3.45, "polarisation_of_plasmon_and_onset": "along a", "lowest_plasmon_eV": 19.56, "interband_onset_eV": null, "reflectance_percent": {"450 nm": 43, "550 nm": 44, "633 nm": 47, "650 nm": 47}, "permittivity_at_633_nm": {"ε1": 7.0, "ε2": 18}, "dip_in_reflectance": {"wavelength_nm": 510, "reflectance_percent": 42}, "interband_ε2": {"0.5 eV": 30, "0.75 eV": 30, "1 eV": 27, "1.25 eV": 22, "1.5 eV": 18, "2 eV": 17, "3 eV": 15, "5 eV": 9.9}, "colour_CIELAB": {"L*": 72, "a*": 3, "b*": 1, "C*": 4}, "sunlight_absorbed_by_an_opaque_piece_percent": 50, "daylight_through_a_10_nm_film_percent": 29, "width_of_hyperbolic_range_eV": 0.0, "absorption_of_a_small_sphere_in_water_um2_per_um3": {"400 to 700 nm": 11, "700 to 1350 nm": 5.8}, "mean_interband_ε2_from_800_to_2500_nm": 25}, "ground_state": {"method": "r²SCAN", "program": "dft", "energy_above_hull_meV_per_atom": 8, "magnetic_order": "none"}, "notes_on_the_results": {"notes": ["The free electrons' plasma energy is 3.69 eV (4.1 along a, 3.5 along b and 3.4 along c). The plasmon is given for light polarised along a, where the crystal conducts best. That polarisation's ε₁ first rises through zero at 1.16 eV, but with an ε₂ of 23 that is too damped to count as a plasmon. The lowest zero that is sharp, or has little loss, is the plasmon at 19.56 eV.", "For light polarised along a, the ε₂ of the transitions between bands is already over 1 at 0.3 eV, the lowest energy that is looked at, so no onset is given. A clear window, in which it stays under 1 just above the plasmon, is looked for only where the plasmon lies under 5 eV.", "The absorption of a small sphere of it in water has no strong, clear peak between 0.5 and 5 eV, but rises to 45 μm² per μm³ by 5 eV. The sphere's plasmon needs ε₁ near −3.5 and a small ε₂.", "From 0.63 eV to 1.16 eV, ε₁ is negative for one polarisation and positive for another, and that is the widest of several such stretches. But to count as hyperbolic it has to be larger in size than ε₂ in both, and no such range is 0.05 eV wide. Within that stretch it comes nearest at 0.68 eV, where ε is −5.6 + 35i along a, 4.9 + 30i along b and −4.9 + 37i along c."]}, "run_times": {"this_property": ["r²SCAN single point with independent-particle optics (12 atoms, 360 k-points, 180-point k-mesh for the optics, 179 bands, k·p interpolation between the k-points): 2.8 min on 4 vCPUs (AMD EPYC)."]}}